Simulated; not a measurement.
{"formula": "TaON", "space_group": "P2_1/c", "property": "point defect", "of": {"defect": "O vacancy"}, "method": {"name": "r²SCAN supercell at one k-point, searched from several starting structures in PBEsol, corrected for its size, and set against HSE06's band edges, with the energies of the states that are stable or nearly so from a larger supercell of 192 atoms", "program": "VASP 6.6.1, with our DFT code for the band edges and the permittivity, and pydefect 0.10.1 for the correction", "known_error": "Seven anion vacancies' levels were 0.6 eV from measured ones on average; formation energies were 0.5 eV off for Schottky and Frenkel pairs, nearly all in halides, and a like calculation of neutral oxygen vacancies was 0.8 eV off; those tests had no larger supercell."}, "notes": ["Charges from +2 to 0 were calculated, in a supercell of 96 atoms whose images lie 10.4 Å apart. There, at one mean-value k-point, away from Γ, VASP relaxed five defect structures with PBEsol, and then, with r²SCAN, the best at each charge that the defect held. A relaxation stops, often at its first step in the second functional, once it is predicted to gain under 4 meV more in the first or 8 meV in the second, and that gain is counted. One that runs out of steps may have up to 50 meV left. The size correction (after Kumagai and Oba) uses a static permittivity of 19 to 33 by axis.", "In such a compound of Ta, HSE06's gap may be too wide as well as too narrow, and the levels' depths err with it. The edges' error also passes into the formation energies of charged states, and of those with a shallow or localised carrier.", "The remaining notes are on the crystal's structure and ground state.", "The gap in r²SCAN is typically 20 to 30% too narrow, by our tests."], "caution": "Some of these results are doubtful; see the notes after them.", "structure": {"cell": {"a": 4.972, "b": 5.035, "c": 5.186, "beta": 99.64}, "sites": [["Ta", "4e", 0.207, 0.0453, 0.2839], ["O", "4e", 0.4378, 0.1742, 0.653], ["N", "4e", 0.0557, 0.744, 0.5211]], "relaxed_in": "r²SCAN", "starting_structure": "a measured one from the Crystallography Open Database"}, "values": {"host_band_gap_eV": 3.12, "stable_charges": [2, 1, 0], "further_charges_may_be_stable": true, "transition_levels": [{"charges": "+2/+1", "above_valence_band_eV": 2.23, "below_conduction_band_eV": 0.9}, {"charges": "+1/0", "above_valence_band_eV": 2.62, "below_conduction_band_eV": 0.51}], "formation_energy_with_fermi_level_at_valence_band_top_eV": {"+2": -2.88, "+1": -0.65, "0": 1.97}, "formation_energy_with_fermi_level_in_mid_gap_eV": 0.25, "growth_for_these_energies": {"favours_the_defect": "most", "chemical_potentials_from_elements_at_0_K_eV": {"O": -3.82}, "in_equilibrium_with": ["solid TaN from the Materials Project"]}, "opposite_growth": {"chemical_potentials_from_elements_at_0_K_eV": {"O": -3.54}, "in_equilibrium_with": ["N₂ gas at 1000 K and 1 bar", "solid Ta₂O₅ (structure by analogy)"], "adds_to_formation_energy_eV": 0.28}, "unpaired_electrons": {"+2": 0, "+1": 1, "0": 0}, "capture_of_a_carrier": {"charge_before": 1, "captures": "hole", "zero_phonon_line_eV": 2.23, "relaxation_energy_eV": 0.66, "mean_phonon_energy_meV": 49, "huang_rhys_factor": 13.3, "classical_barrier_to_nonradiative_capture_eV": 0.94, "emission_peak_if_radiative_eV": 1.57, "emission_width_at_300_K_eV": 0.49}}, "ground_state": {"method": "r²SCAN", "program": "our DFT code", "energy_above_hull_meV_per_atom": 0, "magnetic_order": "none"}, "notes_on_the_results": {"notes": ["Aligned by the mean electrostatic potential, HSE06's valence-band top lies 0.54 eV below r²SCAN's, and its conduction-band bottom 0.26 eV above r²SCAN's, whose gap is 2.33 eV with the supercell's settings. These values leave out spin–orbit coupling, which hardly changes the ground state's gap. Unless it is said below, a deep level stays put while those edges move, so its depth changes by that edge's shift.", "With r²SCAN, VASP also relaxed the states that are stable or nearly so in a larger supercell, of 192 atoms whose images lie 13.1 Å apart, and corrected them likewise. That changed their energies by +0.01 eV at +2, 0.00 eV at +1 and +0.01 eV at 0. The results include those changes, while the structures, the relaxation that follows a capture and any other state's energy are the first cell's. Counting from the valence-band top, the first cell alone gave (+2/+1) at 2.24 eV; (+1/0) at 2.60 eV.", "At a charge of +2, its 3 nearest Ta (at first 2.01 to 2.16 Å away) move about 0.2 Å outwards. At a charge of +1, with one unpaired electron and 65% of the atoms' spin on three Ta, its 3 nearest Ta (at first 2.01 to 2.16 Å away) move about 0.1 Å outwards. At a charge of 0, its 3 nearest Ta (at first 2.01 to 2.16 Å away) move by under 0.05 Å on average.", "At a charge of +1 the defect can capture a hole from the valence-band top, which frees 2.23 eV. The atoms then move, by 2.7 amu^½ Å in mass-weighted distance, and give 0.66 eV to phonons, so the emission peaks at 1.57 eV. Of that relaxation, 0.15 eV is the correction for the cell's size, mostly for the ions' polarisation beyond it. The motion and its forces are only those within the cell. By the forces that set off that motion, the phonons' mean energy is 49 meV, and so the Huang–Rhys factor is 13. That makes the band 0.42 eV wide at half its height in the cold, and 0.49 eV at 300 K. The two states' parabolas cross 0.94 eV up, which is the classical barrier to capture without light. Any error in HSE06's gap passes into these energies. Stiff modes rule the phonons' mean energy, so the Huang–Rhys factor is a lower bound. In our tests in GaN, this method's emission peaks were 0.15 to 0.9 eV too low.", "No run was made at a negative charge, since the search stops where PBEsol shows no level of the defect's own for more electrons, so such a state isn't ruled out.", "With the Fermi level at the valence-band top, N on O's site and a distant vacancy of N together cost 2.5 eV less, so there this vacancy may turn into such a pair.", "N₂ and O₂ are taken as no richer than at 1000 K and 1 bar, and all else is at 0 K. With the Fermi level less than 1.44 eV above the valence-band top its energy is below zero, so it would form until it had pushed the Fermi level back.", "The remaining notes are on the crystal's structure and ground state.", "Only estimates put some other structures of this formula higher, so one may still be lower. They rest partly on a stored DFT result in ABINIT's r²SCAN, shifted by a fit to the scale of our DFT code's r²SCAN, and partly on a structure that a learned potential relaxed, and DFT didn't."]}, "run_times": {"this_property": ["Our DFT code, r²SCAN single point (12 atoms, 80 k-points): 8 s on 4 vCPUs (AMD EPYC).", "Our DFT code, HSE06 single point with band energies (12 atoms, 80 k-points, bands at 5 k-points): 49 s on 16 vCPUs (AMD EPYC).", "Our DFT code, r²SCAN single point with band energies (12 atoms, 160 k-points, bands at 4 k-points): 14 s on 4 vCPUs (AMD EPYC).", "Our DFT code, r²SCAN DFPT Γ-point phonons, permittivity and Born charges with their ground state (12 atoms, 120 k-points, further k-points of its own for the field's response): 18 s on 16 vCPUs (AMD EPYC).", "pydefect, finite-size charge corrections, 9 runs: 2 to 3 s each on 4 vCPUs, summing to 19 s.", "Its runs, timed or not, include those on the perfect crystal, and any on an element, but not those behind its hull of competing phases."]}}